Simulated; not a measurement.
{"formula": "RbCrV2O7", "space_group": "P2/c", "property": "lattice thermal conductivity", "of": {"temperature_K": 300}, "method": {"name": "the phonons' Boltzmann equation with three-phonon, four-phonon and isotope scattering but none by spins, and wave-like tunnelling between branches, on forces from r²SCAN+U", "program": "The DFT code, phono3py 4.13 and FourPhonon 1.3, with our own scripts for the force constants", "known_error": "In our test of r²SCAN near 300 K on 44 crystals that are bonded in three dimensions, it lay typically 13% above single crystals' measured values and 50% above polycrystals', and one in ten was off by a factor of 2. None of those was a metal or a magnet, or held hydrogen."}, "notes": ["The crystal is taken as perfectly ordered, and any mixing of its elements on one kind of site, as in a solid solution, would usually lower the conductivity, and greatly if their masses differ widely.", "The conductivity is a mean over directions, for the perfect lattice as it is at 0 K, whether or not that survives to this temperature.", "The force constants were fitted to the forces in 70 randomly displaced supercells, with Born charges found by perturbation theory with PBEsol+U, on the crystal as relaxed in that, with a U of 2.8 eV on Cr and 2.4 eV on V.", "The forces are those of the ferromagnetic state that was calculated, at 0 K. Heat that the spins carry is left out, and so is their scattering of phonons. That scattering would lower the lattice's part, above all where the spins are disordered. In our test at 300 K, MnF₂, MnO and MnTe, and NiO and Fe₂O₃ with a U, came out at 0.7 to 1.4 times their measured conductivities, but Cr₂O₃ at 3.4 times.", "The strongest bonds set the cubic forces' share, which says little of a loosely held atom.", "The carriers' medians are weighted by the heat that each mode carries, and that of the free path needn't be the product of the other two. These medians follow whichever modes still carry the heat, so more scattering can raise them.", "The carriers' speed along a direction is only its part that way, and the figures that name no direction are of the mean.", "Branches are counted from the lowest at each wavevector.", "The phonons' mesh has 315 wavevectors, and a listed mode's share of the heat is that of all its equivalent wavevectors together. The modes nearest Γ also stand for the longer waves that the mesh misses, so their shares, and those of the lowest frequencies, depend on the mesh.", "Tunnelling between branches is in the conductivity, and is left out of the shares of the heat and of the medians.", "An element's sites are numbered in the order in which the structure lists them.", "The heat capacity and the diffusivity too are the vibrations' alone.", "Wavevectors q are in the reciprocal axes of the conventional cell.", "The remaining notes are on the crystal's structure and ground state.", "In our tests on oxides, the gap in r²SCAN with a U missed measured ones by 0.5 eV on average, and was about as often too wide as too narrow.", "r²SCAN+U can choose the wrong magnetic order, or give one to a crystal that really has none."], "caution": "The crystal's structure or ground state is in some doubt; see the notes after the results.", "structure": {"cell": {"a": 8.411, "b": 4.868, "c": 6.865, "beta": 101.07}, "sites": [["Rb", "2e", 0, 0.3911, 0.25], ["Cr", "2b", 0.5, 0.5, 0], ["V", "4g", 0.3305, 0.0036, 0.1239], ["O", "2f", 0.5, 0.7144, 0.25], ["O", "4g", 0.1543, 0.1231, 0.6219], ["O", "4g", 0.2966, 0.3219, 0.0214], ["O", "4g", 0.3886, 0.1593, 0.3882]], "relaxed_in": "r²SCAN+U (U = 1 eV on Cr and 1 eV on V)", "starting_structure": "a calculated one from the Materials Project"}, "values": {"conductivity_W_per_m_K": 3.9, "conductivity_by_axis_W_per_m_K": {"a": 1.5, "b": 4.5, "c": 5.7}, "principal_conductivities_W_per_m_K": [1.4, 4.5, 5.7], "isotopically_pure_conductivity_W_per_m_K": 3.9, "conductivity_in_100_nm_grains_W_per_m_K": 3.0, "conductivity_by_axis_within_one_100_nm_grain_W_per_m_K": {"a": 1.1, "b": 3.5, "c": 4.5}, "frequency_below_which_heat_is_carried_in_100_nm_grains_cm-1": {"50%": 90, "90%": 335}, "percent_of_heat_by_the_lowest_three_branches_in_100_nm_grains": 42, "lattice_thermal_diffusivity_mm2_per_s": 1.6, "isochoric_heat_capacity_MJ_per_m3_K": 2.42, "heat_carriers": {"median_free_path_nm": 15, "median_speed_km_per_s": 2.5, "median_lifetime_ps": 7.4, "percent_of_heat_capacity_that_carries_half_the_heat": 1.3}, "heat_carriers_along_the_best_direction": {"median_speed_km_per_s": 2.1, "median_lifetime_ps": 4.8, "percent_of_heat_capacity_that_carries_half_the_heat": 1.2}, "heat_carriers_along_the_worst_direction": {"median_speed_km_per_s": 1.4, "median_lifetime_ps": 16, "percent_of_heat_capacity_that_carries_half_the_heat": 0.21}, "frequency_below_which_heat_is_carried_cm-1": {"50%": 62, "90%": 304}, "percent_of_heat_by_frequency_cm-1": {"0 to 50": 37, "50 to 100": 27, "100 to 150": 15, "150 to 200": 3, "200 to 250": 3, "250 to 300": 4, "300 to 350": 3, "350 to 400": 2, "over 400": 5}, "percent_of_heat_by_branch": {"1": 19, "2": 19, "3": 14, "4": 2, "5": 2, "6": 3, "7 to 66": 40}, "modes_that_carry_the_most_heat": [{"branch": 3, "at": "q = (0, 1/9, 0)", "equivalent_wavevectors": 2, "frequency_cm-1": 50, "speed_km_per_s": 6.0, "lifetime_ps": 18, "percent_of_heat": 3.3}, {"branch": 2, "at": "q = (0, 1/9, 1/7)", "equivalent_wavevectors": 4, "frequency_cm-1": 43, "speed_km_per_s": 3.6, "lifetime_ps": 25, "percent_of_heat": 2.8}, {"branch": 2, "at": "q = (0, 0, 1/7)", "equivalent_wavevectors": 2, "frequency_cm-1": 28, "speed_km_per_s": 3.8, "lifetime_ps": 43, "percent_of_heat": 2.8}, {"branch": 3, "at": "q = (0, 0, 1/7)", "equivalent_wavevectors": 2, "frequency_cm-1": 49, "speed_km_per_s": 5.7, "lifetime_ps": 18, "percent_of_heat": 2.7}, {"branch": 2, "at": "q = (0, 1/9, 0)", "equivalent_wavevectors": 2, "frequency_cm-1": 31, "speed_km_per_s": 3.8, "lifetime_ps": 30, "percent_of_heat": 2.2}, {"branch": 2, "at": "q = (1/5, 1/9, 0)", "equivalent_wavevectors": 4, "frequency_cm-1": 36, "speed_km_per_s": 3.5, "lifetime_ps": 18, "percent_of_heat": 2.0}, {"branch": 3, "at": "q = (1/5, 0, 0)", "equivalent_wavevectors": 2, "frequency_cm-1": 31, "speed_km_per_s": 3.6, "lifetime_ps": 28, "percent_of_heat": 1.9}, {"branch": 2, "at": "q = (1/5, 1/9, −1/7)", "equivalent_wavevectors": 4, "frequency_cm-1": 43, "speed_km_per_s": 3.3, "lifetime_ps": 21, "percent_of_heat": 1.9}], "heat_capacity_weighted_anharmonic_linewidth_percent_of_frequency": 1.6, "cubic_forces_at_classical_thermal_displacements_percent_of_harmonic": 14, "four_phonon_percent_of_heat_carrying_phonons_scattering": 10, "tunnelling_percent_of_conductivity": 8}, "ground_state": {"method": "r²SCAN+U", "program": "dft", "energy_above_hull_meV_per_atom": 4, "magnetic_order": "ferromagnetic", "kind_of_order_is_decided_in_this_method": false}, "notes_on_the_results": {"notes": ["The direction of the lowest principal value lies 2° from the normal to b and c.", "The conductivity would be 13% higher without four-phonon scattering, and 1% lower in the relaxation-time approximation.", "Our own correction for the longest sound waves, which phono3py's mesh samples poorly, gives 12% of the conductivity.", "The grains' walls are taken to scatter every phonon. The conductivity in grains includes 0.33 W/(m K) of tunnelling, which was calculated again with the walls' scattering added to the modes' widths. The values by axis within one grain include tunnelling.", "Tunnelling isn't calculated again for the mean values without four-phonon scattering and with one isotope of each element, but is held at 0.33 W/(m K).", "By the fitted force constants, the lowest optical mode at Γ is 66 cm⁻¹, moving the atoms mostly along a, with 97% of its kinetic energy on Rb; and the lowest mode of the waves that double the cell, at q = (1/2, 0, 0), is 39 cm⁻¹, moving the atoms mostly along c, with 39% of its kinetic energy on O (12% on O3 and 12% on O4), 37% on V and 21% on Cr. Under 40 cm⁻¹ the fit can be off by tens of cm⁻¹, and can hide a weak instability. A mode can be low because its atoms are heavy, so these shares needn't show which atom is held most loosely.", "A separate calculation of its harmonic spectrum, by frozen waves, found no imaginary mode at its own wavevectors.", "The remaining notes are on the crystal's structure and ground state.", "The magnetic order is undecided, since the lowest states are too close to rank with confidence."]}, "run_times": {"this_property": ["Drawing of randomly displaced supercells: 2 s on 4 vCPUs (AMD EPYC).", "r²SCAN+U single point, 72 runs (spin-polarised): from 43 s (88 atoms, 4 k-points) to 7.5 min (110 atoms, 2×2×2 k-mesh) on 4 vCPUs, summing to 3.2 h.", "r²SCAN+U single point, 2 runs (110 atoms, 12 k-points, spin-polarised): 62 s to 1.9 min each on 16 vCPUs.", "PBEsol+U single point, 2 runs (22 atoms, spin-polarised): 24 s (36 k-points) and 27 s (150 k-points) on 4 vCPUs.", "PBEsol+U relaxation (22 atoms, 36 k-points, spin-polarised, 6 steps): 33 s on 4 vCPUs (AMD EPYC).", "PBEsol+U single point with band energies, 2 runs (22 atoms, 150 k-points, spin-polarised): 89 s (bands at 61 k-points) and 2.4 min (bands at 95 k-points) on 4 vCPUs (Intel Xeon).", "PBEsol+U DFPT permittivity and Born charges with their ground state (22 atoms, 60 k-points, further k-points of its own for the field's response, spin-polarised): 4.3 min on 4 vCPUs (Intel Xeon 6975P-C).", "phono3py and FourPhonon, phonon Boltzmann transport with three-phonon scattering and randomly sampled four-phonon processes, after a fit of force constants to given forces (22 atoms, 315 three-phonon q-points): 7.8 min on 16 vCPUs (AMD EPYC).", "Together these used 16 vCPU-hours."]}}